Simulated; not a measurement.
{"formula": "C18H24CuN2O16S2", "space_group": "P-1", "property": "orbital make-up of the electronic states", "method": {"name": "r²SCAN+rVV10, with Löwdin's projections of the states", "program": "our DFT code", "known_error": "In our tests on 61 crystals, our DFT code and VASP agreed within 0.05 eV on a centre and 1 point on a share nine times in ten, but another choice of orbitals often changes a share by 10 to 60% of itself, and typically moves a centre by 0.1 eV, or by 0.3 for an early metal's d and 0.7 for a metal's p."}, "notes": ["Our DFT code projects the states on free atoms' orbitals, made orthogonal by Löwdin's method, and our own script averages over energy, so counts and shares are approximate.", "A shell's centre is the mean energy of the middle 80% of its filled states, over all its element's atoms, and its marks are the means around their 10% and 90% points. Its count includes its share of the bonds, so a formally empty shell has one too.", "Energies are from the valence-band top, and states are counted down to −12 eV. A shell may have gaps between its marks, so its centre is a mean and needn't be a level. Weight in a distant band can pull a mark far out, and the centre too.", "The shares of the highest filled and the lowest empty state are means over any states that are degenerate with them. Those within 0.3 eV can differ, since a flatter band nearby can outweigh that state.", "The rest of the states lies in shells that aren't named, such as most elements' outer s, or in no orbital, as between the atoms. Most metals' empty p shells aren't projected on, so their neighbours' counts and shares take in part of that weight.", "The remaining notes are on the crystal's structure and ground state.", "r²SCAN binds monovalent Cu in oxides too weakly against divalent Cu and the metal, by about 0.1 eV for each Cu atom in our test against measurement. So it makes Cu₂O unstable against CuO and Cu, though the real one is stable.", "Without a U, the gap in r²SCAN+rVV10 of a compound with moments on an open d shell can be several times too narrow.", "r²SCAN+rVV10 can choose the wrong magnetic order, or give one to a crystal that really has none."], "caution": "Some of these results are doubtful; see the notes after them.", "values": {"filled_shells": {"N 2p": {"electrons_per_atom": 3.8, "centre_eV": -5.21, "lower_mark_eV": -9.9, "upper_mark_eV": -1.2}, "H 1s": {"electrons_per_atom": 0.5, "centre_eV": -6.84, "lower_mark_eV": -10.1, "upper_mark_eV": -3.4}, "Cu 3d": {"electrons_per_atom": 9.2, "centre_eV": -1.87, "lower_mark_eV": -4.4, "upper_mark_eV": -0.4}, "C 2p": {"electrons_per_atom": 2.6, "centre_eV": -5.46, "lower_mark_eV": -9.6, "upper_mark_eV": -1.7}, "O 2p": {"electrons_per_atom": 4.8, "centre_eV": -4.44, "lower_mark_eV": -8.4, "upper_mark_eV": -1.9}, "S 3p": {"electrons_per_atom": 1.4, "centre_eV": -7.6, "lower_mark_eV": -9.6, "upper_mark_eV": -4.5}}, "shares_within_0.3_eV_of_the_valence_band_top_percent": {"Cu 3d": 73, "O 2p": 21, "the rest": 4}, "shares_within_0.3_eV_of_the_conduction_band_bottom_percent": {"Cu 3d": 67, "O 2p": 26, "C 2p": 1, "the rest": 5}, "shares_of_the_highest_filled_state_percent": {"Cu 3d": 71, "O 2p": 24, "the rest": 4}, "shares_of_the_lowest_empty_state_percent": {"Cu 3d": 68, "O 2p": 25, "C 2p": 1, "H 1s": 1, "the rest": 5}, "other_spins_edge_below_the_valence_band_top_eV": 0.43, "other_spins_edge_above_the_conduction_band_bottom_eV": 0.64, "top_and_bottom_have_opposite_spins": false}, "structure": {"cell": {"a": 5.095, "b": 5.437, "c": 20.938, "alpha": 84.3, "beta": 88.91, "gamma": 84.54}, "sites": [["N", "2i", 0.1334, 0.5624, 0.1903], ["H", "2i", 0.0183, 0.5306, 0.3597], ["H", "2i", 0.0638, 0.4258, 0.7996], ["H", "2i", 0.0836, 0.1652, 0.441], ["H", "2i", 0.2752, 0.18, 0.1952], ["H", "2i", 0.2508, 0.6393, 0.9711], ["H", "2i", 0.2087, 0.0859, 0.6575], ["H", "2i", 0.2736, 0.2917, 0.9035], ["H", "2i", 0.2745, 0.7297, 0.7386], ["H", "2i", 0.3201, 0.5103, 0.5322], ["H", "2i", 0.4044, 0.7335, 0.0293], ["H", "2i", 0.4367, 0.3803, 0.1392], ["H", "2i", 0.4693, 0.047, 0.9109], ["Cu", "1a", 0, 0, 0], ["C", "2i", 0.0678, 0.2803, 0.109], ["C", "2i", 0.1862, 0.3947, 0.3562], ["C", "2i", 0.223, 0.1917, 0.4017], ["C", "2i", 0.2456, 0.3447, 0.1604], ["C", "2i", 0.3677, 0.4214, 0.3059], ["C", "2i", 0.3775, 0.9521, 0.6533], ["C", "2i", 0.4402, 1.0172, 0.3966], ["C", "2i", 0.4139, 0.7501, 0.6992], ["C", "2i", 0.4686, 0.7953, 0.4437], ["O", "2i", 0.1406, 0.8642, 0.2695], ["O", "2i", 0.1721, 0.1201, 0.0737], ["O", "2i", 0.1639, 0.6214, 0.8947], ["O", "2i", 0.2314, 0.6889, 0.0153], ["O", "2i", 0.3031, 0.7577, 0.4865], ["O", "2i", 0.3478, 0.1565, 0.9339], ["O", "2i", 0.3205, 0.3573, 0.5643], ["O", "2i", 0.4424, 0.2852, 0.7848], ["S", "2i", 0.306, 0.6667, 0.2443]], "relaxed_in": "r²SCAN+rVV10", "starting_structure": "a measured one from the Crystallography Open Database"}, "ground_state": {"method": "r²SCAN+rVV10", "program": "our DFT code", "energy_above_hull_meV_per_atom": 182, "magnetic_order": "ferromagnetic", "kind_of_order_is_decided_in_this_method": false}, "notes_on_the_results": {"notes": ["What a shell has below the lowest energy that is counted, as in the 2s bands of N, O and F, is left out, so its count can be short. That limit may run through a band here, so the marks and centres of H 1s may depend on it.", "The remaining notes are on the crystal's structure and ground state.", "Its volume ends 7% smaller than in the measured structure from which it began. The calculation leaves out thermal and zero-point expansion.", "The magnetic order is undecided, since the lowest states are too close to rank with confidence.", "The gap depends on the order: in r²SCAN+rVV10 and on the same k-points, another state, with opposed spins and no net moment, has a gap that is 0.10 eV wider."]}, "run_times": {"this_property": ["Our DFT code, r²SCAN+rVV10 single point with density of states (63 atoms, 75 k-points, 363-point k-mesh for the density of states, spin-polarised): 9.6 min on 16 vCPUs (Intel Xeon)."]}}